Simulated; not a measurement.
{"formula": "ScPtGa2", "space_group": "Cmcm", "property": "optical response and colour of a metal", "method": {"name": "r²SCAN", "program": "dft", "known_error": "In our tests on 21 metals, its reflectance near 633 nm missed the measured one by 4 percentage points in the median, but by 19 to 28 in copper, TiN and AuAl₂, and in an earlier test by 38 in VN."}, "notes": ["The spectrum is that of independent particles, without local fields or spin–orbit coupling. The free electrons' damping isn't calculated, but taken as 0.1 eV. The transitions between bands are smeared by 0.1 eV, and their lifetimes, which would smooth peaks and dips, are left out.", "A reflectance is a flat surface's at normal incidence, and the colour is that of its mirror reflection in daylight. They and ε are means over polarisations. The film is free-standing and has that mean ε, and the sunlight is AM1.5G. The sphere is far smaller than the wavelength, and a value for a range is a mean over photon energy.", "The lowest plasmon is taken as the first energy at which ε₁ rises through zero with an ε₂ under 2, or under 5 if that zero is sharp. The strongest peak of energy loss can lie far higher. Over 8 eV ε₁ often grazes zero, so the plasmon can be many eV wide, and another zero could have counted. Its energy hasn't been tested against measurement."], "values": {"unscreened_plasma_energy_of_free_electrons_eV": 4.3, "least_unscreened_plasma_energy_over_polarisations_eV": 3.75, "polarisation_of_plasmon_and_onset": "along a", "lowest_plasmon_eV": 14.77, "interband_onset_eV": null, "reflectance_percent": {"450 nm": 50, "550 nm": 52, "633 nm": 55, "650 nm": 55}, "permittivity_at_633_nm": {"ε1": 0.73, "ε2": 23}, "interband_ε2": {"0.5 eV": 40, "0.75 eV": 26, "1 eV": 25, "1.25 eV": 22, "1.5 eV": 26, "2 eV": 22, "3 eV": 13, "5 eV": 8.8}, "colour_CIELAB": {"L*": 77, "a*": 2, "b*": 2, "C*": 3}, "sunlight_absorbed_by_an_opaque_piece_percent": 44, "daylight_through_a_10_nm_film_percent": 23, "width_of_hyperbolic_range_eV": 0.0, "absorption_of_a_small_sphere_in_water_um2_per_um3": {"400 to 700 nm": 15, "700 to 1350 nm": 5.4}, "mean_interband_ε2_from_800_to_2500_nm": 26}, "structure": {"cell": {"a": 4.227, "b": 9.757, "c": 6.54}, "sites": [["Sc", "4c", 0, 0.0839, 0.25], ["Pt", "4c", 0, 0.7972, 0.25], ["Ga", "8f", 0, 0.3714, 0.0489]], "relaxed_in": "r²SCAN", "starting_structure": "a calculated one from the Alexandria database"}, "ground_state": {"method": "r²SCAN", "program": "dft", "energy_above_hull_meV_per_atom": 0, "magnetic_order": "none"}, "notes_on_the_results": {"notes": ["The free electrons' plasma energy is 4.30 eV (5.0 along a, 4.0 along b and 3.7 along c). The plasmon is given for light polarised along a, where the crystal conducts best. That polarisation's ε₁ first rises through zero at 1.63 eV, but with an ε₂ of 13 that is too damped to count as a plasmon. The lowest zero that is sharp, or has little loss, is the plasmon at 14.77 eV.", "For light polarised along a, the ε₂ of the transitions between bands is already over 1 at 0.3 eV, the lowest energy that is looked at, so no onset is given. A clear window, in which it stays under 1 just above the plasmon, is looked for only where the plasmon lies under 5 eV.", "At 633 nm, by axis, ε is 1.3 + 18i along a, 1.0 + 24i along b and −0.12 + 25i along c. Depending on the polarisation, it reflects 51% along a, 56% along b and 57% along c, a contrast of 6 points.", "The absorption of a small sphere of it in water has no strong, clear peak between 0.5 and 5 eV, but rises to 55 μm² per μm³ by 5 eV. The sphere's plasmon needs ε₁ near −3.5 and a small ε₂.", "From 2.26 eV to 4.21 eV, ε₁ is negative for one polarisation and positive for another, and that is the widest of several such stretches. But to count as hyperbolic it has to be larger in size than ε₂ in both, and no such range is 0.05 eV wide. Within that stretch it comes nearest at 3.52 eV, where ε is 5.0 + 13i along a, 0.45 + 9.1i along b and −3.8 + 13i along c."]}, "run_times": {"this_property": ["r²SCAN single point with independent-particle optics (8 atoms, 480 k-points, 61 empty bands): 30 min on 4 vCPUs (AMD EPYC)."]}}